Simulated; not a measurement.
{"formula": "Sr4Se3S", "space_group": "P4/mmm", "property": "point defect", "of": {"defect": "N on Se's site", "site": ["Se", "2g", 0, 0, 0.2516]}, "method": {"name": "r²SCAN+rVV10 supercell at one k-point, searched from several starting structures in PBEsol, corrected for its size, and set against HSE06's band edges", "program": "VASP 6.6.1, with our DFT code for the band edges and the permittivity, and pydefect 0.10.1 for the correction", "known_error": "Twenty-four acceptors' levels were 0.26 eV from measured ones on average, and mostly too deep; formation energies were 0.5 eV off for Schottky and Frenkel pairs, nearly all in halides, and a like calculation of neutral oxygen vacancies was 0.8 eV off."}, "notes": ["Charges from +1 to −1 were calculated, in a supercell of 48 atoms whose images lie 9.8 Å apart. There, at one mean-value k-point, away from Γ, VASP relaxed eleven defect structures with PBEsol, and then, with r²SCAN+rVV10, the best at each charge that the defect held. A relaxation stops, often at its first step in the second functional, once it is predicted to gain under 4 meV more in the first or 8 meV in the second, and that gain is counted. One that runs out of steps may have up to 50 meV left. The size correction (after Kumagai and Oba) uses a static permittivity of 10.3 to 10.5 by axis. Of two sites it is on the one that is lowest at a charge of −1, by 0.17 eV in PBEsol. Its other charges were started only there, and on another site its levels may differ.", "Each charge's spin was chosen at a k-point that splits degenerate levels, and in PBEsol unless another came close there, so a higher one may be the true one. Only the nearest neighbours are listed, so longer bonds may be left out. HSE06 often makes so wide a gap too narrow, by a few tenths of an eV or, in the widest, by over 2 eV, so levels may lie further from one edge or both than is given, and one just inside the true gap may be missed. The edges' error also passes into the formation energies of charged states, and of those with a shallow or localised carrier.", "The remaining notes are on the crystal's structure and ground state.", "The gap in r²SCAN+rVV10 is typically 20 to 30% too narrow, by our tests."], "caution": "Some of these results are doubtful; see the notes after them.", "values": {"host_band_gap_eV": 3.1, "stable_charges": [1, 0, -1], "transition_levels": [{"charges": "+1/0", "above_valence_band_eV": 0.38, "below_conduction_band_eV": 2.72}, {"charges": "0/-1", "above_valence_band_eV": 1.46, "below_conduction_band_eV": 1.64}], "formation_energy_with_fermi_level_at_valence_band_top_eV": {"+1": 1.19, "0": 1.58, "-1": 3.04}, "formation_energy_with_fermi_level_in_mid_gap_eV": 1.49, "growth_for_these_energies": {"favours_the_defect": "most", "chemical_potentials_from_elements_at_0_K_eV": {"N": -1.03, "Se": -4.21}, "in_equilibrium_with": ["the phases into which the crystal would decompose, in its place", "N₂ gas at 1000 K and 1 bar", "solid SrSe from the Materials Project", "solid Sr₂N from the Materials Project"]}, "unpaired_electrons": {"+1": 2, "0": 1, "-1": 0}, "capture_of_a_carrier": {"charge_before": 0, "captures": "electron", "zero_phonon_line_eV": 1.64, "relaxation_energy_eV": 0.66, "mean_phonon_energy_meV": 19, "huang_rhys_factor": 35.6, "classical_barrier_to_nonradiative_capture_eV": 0.36, "emission_peak_if_radiative_eV": 0.98, "emission_width_at_300_K_eV": 0.44}}, "structure": {"cell": {"a": 4.377, "c": 12.371}, "sites": [["Sr", "1a", 0, 0, 0], ["Sr", "1b", 0, 0, 0.5], ["Sr", "2h", 0.5, 0.5, 0.2549], ["Se", "1c", 0.5, 0.5, 0], ["Se", "2g", 0, 0, 0.2516], ["S", "1d", 0.5, 0.5, 0.5]], "relaxed_in": "r²SCAN+rVV10", "starting_structure": "a calculated one from the Open Quantum Materials Database"}, "ground_state": {"method": "r²SCAN+rVV10", "program": "our DFT code", "energy_above_hull_meV_per_atom": 8, "magnetic_order": "none"}, "notes_on_the_results": {"notes": ["Aligned by the mean electrostatic potential, HSE06's valence-band top lies 0.33 eV below r²SCAN+rVV10's, and its conduction-band bottom 0.19 eV above r²SCAN+rVV10's, whose gap is 2.58 eV with the supercell's settings. Unless it is said below, a deep level stays put while those edges move, so its depth changes by that edge's shift.", "At a charge of −1, it has 6 Sr at 2.71 to 2.79 Å, where Se had 6 Sr at 3.07 to 3.11 Å. At a charge of 0, with one unpaired electron and 92% of the atoms' spin on one N, it has 6 Sr at 2.83 to 2.97 Å, where Se had 6 Sr at 3.07 to 3.11 Å. At a charge of +1, with two unpaired electrons and 91% of the atoms' spin on one N, it has 6 Sr at 3.02 to 3.17 Å, where Se had 6 Sr at 3.07 to 3.11 Å.", "These energies put the crystal 8 meV per atom above its competing phases of other formulas, which is within the functional's error, so it is taken as level with them, which narrows the chemical potentials' range or fixes them.", "At a charge of 0 the defect can capture an electron from the conduction-band bottom, which frees 1.64 eV. The atoms then move, by 3.9 amu^½ Å in mass-weighted distance, and give 0.66 eV to phonons, so the emission peaks at 0.98 eV. Of that relaxation, 0.21 eV is the correction for the cell's size, mostly for the ions' polarisation beyond it. The motion and its forces are only those within the cell. By the forces that set off that motion, the phonons' mean energy is 19 meV, and so the Huang–Rhys factor is 36. That makes the band 0.26 eV wide at half its height in the cold, and 0.44 eV at 300 K. The two states' parabolas cross 0.36 eV up, which is the classical barrier to capture without light. Any error in HSE06's gap passes into these energies. Stiff modes rule the phonons' mean energy, so the Huang–Rhys factor is a lower bound. In our tests in GaN, this method's emission peaks were 0.15 to 0.9 eV too low.", "N₂ is taken as no richer than at 1000 K and 1 bar, and all else is at 0 K. With the Fermi level less than 0.06 eV below the conduction-band bottom its energy is below zero, so it would form until it had pushed the Fermi level back.", "Another form of this crystal is 4 meV per atom lower, so this one may be unstable to a distortion that this supercell can't hold."]}, "run_times": {"this_property": ["Our DFT code, r²SCAN single point, 2 runs (8 atoms): 12 s (36 k-points) and 19 s (144 k-points) on 4 vCPUs (Intel Xeon).", "Our DFT code, r²SCAN single point with band energies, 3 runs (8 atoms): from 10 s (36 k-points, bands at 8 k-points) to 16 s (36 k-points, bands at 40 k-points) on 4 vCPUs (Intel Xeon), summing to 39 s.", "Our DFT code, HSE06 single point (8 atoms, 36 k-points): 24 s on 16 vCPUs (Intel Xeon).", "Our DFT code, r²SCAN DFPT Γ-point phonons, permittivity and Born charges with their ground state (8 atoms, 72 k-points, further k-points of its own for the field's response): 55 s on 16 vCPUs (Intel Xeon).", "pydefect, finite-size charge corrections, 12 runs: 2 to 3 s each on 4 vCPUs, summing to 32 s.", "Its runs, timed or not, include those on the perfect crystal, and any on an element, but not those behind its hull of competing phases."]}}